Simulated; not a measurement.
{"formula": "Pd2Au2In3", "space_group": "Cmmm", "property": "electric field gradients and quadrupole couplings", "method": {"name": "r²SCAN", "program": "our DFT code", "known_error": "These runs use's own PAW data, which differ from the ground state's."}, "notes": ["The gradients are for atoms at rest. Vzz is the tensor's principal value of largest size. A coupling is the size of eQVzz/h, for the isotope's tabulated quadrupole moment Q (Stone, IAEA, INDC(NDS)-0833, 2021). A site's number counts its element's sites in the structure's order.", "Spin–orbit coupling is left out, which can move the gradients at and beside Au and In. In our tests it moved some heavy elements' by next to nothing, and Bi's in Bi₂Se₃ by over half.", "At Pd, In1 and In2, a coarser mesh of k-points may change the gradient by up to a quarter, or by 0.04 × 10²¹ V/m² where it is small."], "caution": "Some of these results are doubtful; see the notes after them.", "values": {"sites": {"Pd": {"Vzz_1e21_V_per_m2": 2.01, "asymmetry": 0.28, "isotope": "105Pd", "quadrupole_coupling_size_MHz": 32.0, "highest_NQR_line_MHz": 9.47}, "Au": {"Vzz_1e21_V_per_m2": 10.5, "asymmetry": 0.86, "Vzz_axis": "along c", "isotope": "197Au", "quadrupole_coupling_size_MHz": 139, "highest_NQR_line_MHz": 77.5}, "In1": {"Vzz_1e21_V_per_m2": 1.44, "asymmetry": 0.33, "isotope": "115In", "quadrupole_coupling_size_MHz": 27.0, "highest_NQR_line_MHz": 4.46}, "In2": {"Vzz_1e21_V_per_m2": -0.94, "asymmetry": 0.97, "isotope": "115In", "quadrupole_coupling_size_MHz": 17.5, "highest_NQR_line_MHz": 2.68}}}, "structure": {"cell": {"a": 3.453, "b": 23.299, "c": 3.233}, "sites": [["Pd", "4i", 0, 0.0672, 0], ["Au", "4i", 0, 0.2039, 0], ["In", "2c", 0.5, 0, 0.5], ["In", "4j", 0, 0.3635, 0.5]], "relaxed_in": "r²SCAN", "starting_structure": "a calculated one from the Alexandria database"}, "ground_state": {"method": "r²SCAN", "program": "our DFT code", "energy_above_hull_meV_per_atom": 75, "magnetic_order": "none"}, "notes_on_the_results": {"notes": ["By Löwdin's projections in our DFT code, Au's d orbitals hold 9.69 electrons, and dxy + dx²−y² − (dxz + dyz)/2 − dz² is −0.02, with z along the axis of Vzz. These counts move charge from anions to cations, so they compare only between sites with like neighbours, and to about 0.03 electron. A positive imbalance makes Vzz more positive, but uneven p orbitals, which aren't counted, often outweigh it.", "The gradient at Pd is what is left of large parts that cancel. In our repeats of gradients over 0.3 × 10²¹ V/m² that passed our other checks, our DFT code's and VASP's sizes differed by over a quarter at 3 of 36 sites of Pd.", "The gradient at Au is less sure than the known error says. Those of linear gold(I) were 11 to 38% too small, and those of square-planar gold(III) up to 1.9 mm/s off, most of all where the measured one is near zero.", "Where the asymmetry is near 1, Vzz's sign and axis say little."]}, "run_times": {"this_property": ["Our DFT code, r²SCAN single point with electric field gradients (7 atoms, 3,250 k-points): 97 s on 4 vCPUs (Intel Xeon).", "Our DFT code, r²SCAN single point with electric field gradients on a coarser k-mesh as a check (7 atoms, 1,440 k-points): 69 s on 4 vCPUs (Intel Xeon).", "Our DFT code, r²SCAN single point (7 atoms, 720 k-points): 59 s on 4 vCPUs (Intel Xeon).", "Together these used 15 vCPU-minutes."]}}